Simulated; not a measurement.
{"case": "B in place of Si at the interface of C49-TiSi₂(021) on Si(110)", "method": "The results below are calculated by density functional theory, and not measured. Each follows the name of its functional. The learned potential PET-MAD relaxed 305 starting structures. From its lowest and displacements of the best, r²SCAN in our DFT code (PAW, 500 eV, Gaussian smearing of 0.1 eV) relaxed 28 to 0.02 eV/Å on a shifted 3×3 k-mesh, and gave the listed sites' values on 5×5. The slab has a dipole correction. Its two ends are held, at the distance that PET-MAD's relaxation or else the clean cell gave, unless r²SCAN's stress across it was over 0.3 GPa and so reset that. HSE06, also in our DFT code, ran on the whole cell at r²SCAN's structures. Its value is its difference from r²SCAN on 3×3, added to r²SCAN's. Taking that on 2×2 instead moves the energies and shifts that are given by up to 0.01 eV. For 4 of HSE06's sites our DFT code warned that a state with a gap or unpaired electrons might lie lower, which wasn't pursued. Band edges are the bulk crystal's in the same functional, placed in the cell by the potential at its atoms. For the lower density, only each region's lowest site, and any undistorted rival of a distorted one, were relaxed again by r²SCAN in a wider cell, with spin where they had it and values on 2×3. The meshes leave a change of under about 0.03 eV between the densities unresolved. A site has spin only where a moment is given. Nothing has spin–orbit coupling.", "check_against_measurements": "This method failed its check against measurements: r²SCAN missed 14 segregation and partition energies at silicides and germanides by 0.46 eV (root mean square), against 0.28 eV for guessing zero, though nearly all of those rest on one study each and about half weren't at equilibrium. Its shifts at the lowest site missed 22 measured changes in the effective barrier, mostly at unknown densities of dopant, by 0.26 eV, against 0.29 eV for guessing no change, and had the right sign for only 11 of the 15 that were 0.1 eV or more. No measurement tested the segregation energy from the semiconductor's interior, which site is lowest, the barriers themselves, or any value in HSE06 or at the lower density.", "numerical_checks": "In 24 cases at contacts, r²SCAN single points in VASP came within 0.08 eV of our DFT code's for one segregation energy each and any shift, and a finer k-mesh moved those by up to 0.04 eV. A longer search found no lower site for that energy but for a form of Se in Si that only a dense sheet can take. A slab thinner by a fifth moved four dopants' energies at one contact by up to 0.07 eV from the semiconductor's interior and 0.13 eV from the metal's.", "limits": "This is one ordered interface at 0 K, with one dopant atom in each cell. It has no steps, dislocations, vacancies, clusters or second phases, which can dominate a real sample, and nothing tests whether so much of the dopant would dissolve.", "interface": "Calculated figures here are r²SCAN's, unless another method is named. C49-TiSi₂ (space group Cmcm, with a = 3.53, b = 13.52 and c = 3.57 Å before straining) is laid with its (021) face on Si(110), and its [−1 0 0] direction along the semiconductor's [0 0 1]. The semiconductor has r²SCAN's own lattice, and the contact is strained to fit it, by +2.9% along that direction and +0.8% across it. That leaves it under a mean tension of 3.5 GPa, which a relaxed film lacks. That stress lowers a dopant's energy inside the contact by about 0.11 eV for each 5 Å³ that it adds, and does the opposite for one that shrinks the crystal. This orientation was picked because it fits a small cell, and needn't be the one in which a real film grows. The Si ends in a plane of 8 Si. The next plane has 1 Si, and the one over it 3 Si. The bonds from the semiconductor to the contact, up to 1.2 times the sum of the covalent radii, are 12 Si–Ti of 2.58 to 3.14 Å and 5 Si–Si of 2.30 to 2.45 Å. The slab has 29 Å of the semiconductor under 16 Å of the contact. The contact's far face is held on the strained crystal's sites, and is bare. Hydrogen closes every bond of the semiconductor's far face. The learned potential PET-MAD searched over where each crystal ends and how the two lie, with single atoms of Ti and Si added or removed, and r²SCAN relaxed 10 of its lowest structures. The lowest of those was taken. Short anneals with that potential then found no lower arrangement of the same atoms. The search may have missed a lower structure, and kept only abrupt ones, so any mixing or further reaction of the two crystals is left out. The structure wasn't compared with a measured one.", "definitions": "The segregation energy is that of the cell with B on the lowest site found at the interface, less that with it on the lowest found in one side's interior, both in place of Si. It is negative where the dopant prefers the interface, which reaches from about 4.9 Å under the boundary to 3.2 Å over it. The boundary is the height at which Si, below, meets C49-TiSi₂. The energies in sites count from that lowest site at the interface. Every cell is neutral and has one dopant, so in an interior too the dopants form a sheet. Its carriers can pass to the other side, 1 to 2 nm away, so that reference isn't a bulk crystal's at a set Fermi level. The shift is the doped cell's barrier for electrons less the clean cell's, from the electrostatic potential at the deep atoms of each side, so that it includes any band bending in the first 1 to 2 nm. The barrier for holes changes by as much the other way. A barrier lies between the Fermi level and a band edge of bulk Si, and is negative where the Fermi level is in that band. B was also tried in place of Ti or as an interstitial, with DFT only where the potential put that near the lowest. Sites that replace different atoms are compared at the chemical potentials that the crystals Si and TiSi₂ set.", "warnings": ["In r²SCAN the fit leaves C49-TiSi₂ under a mean tension of 3.5 GPa, which can move a misfitting dopant's energy there by tenths of an eV from a relaxed film's.", "Some of these results are doubtful; see the notes after them."], "dopant_density_in_1e14_per_cm2": 1.19, "segregation_energy_eV": {"from the interior of Si": {"r2SCAN": -0.88, "HSE06": -1.05}, "from the interior of C49-TiSi₂": {"r2SCAN": -0.38, "HSE06": -0.44}}, "electron_barrier_shift_eV": {"r2SCAN": 0.28, "HSE06": 0.35}, "lowest_site_at_the_interface": {"relaxed_in": "r2SCAN", "place": "the second atomic layer of Si", "sort": "in place of Si", "height_over_the_boundary_A": -2.9, "neighbours": "4 Si at 1.99 to 2.05 Å", "replaces_atom": 136}, "partition_energy_eV": {"inside C49-TiSi₂ less inside Si": {"r2SCAN": -0.5, "HSE06": -0.61}}, "barriers_eV": {"r2SCAN": {"clean": {"for electrons": 0.41, "for holes": 0.37}, "doped": {"for electrons": 0.69, "for holes": 0.09}}, "HSE06": {"clean": {"for electrons": 0.56, "for holes": 0.59}, "doped": {"for electrons": 0.91, "for holes": 0.24}}}, "at_a_lower_density_in_r2SCAN": {"dopant_density_in_1e14_per_cm2": 0.6, "segregation_energy_eV": {"from the interior of Si": -0.79, "from the interior of C49-TiSi₂": -0.4}, "electron_barrier_shift_eV": 0.15, "neighbours_at_the_interface": "4 Si at 2.00 to 2.06 Å"}, "sites": [{"relaxed_in": "r2SCAN", "place": "the interior of Si", "sort": "in place of Si", "height_over_the_boundary_A": -16.2, "neighbours": "4 Si at 2.08 Å", "replaces_atom": 59, "counts_as_the_interface": false, "energy_eV": {"r2SCAN": 0.88, "HSE06": 1.05}, "raises_the_upper_ends_levels_against_the_lowers_by_eV": {"r2SCAN": -0.5}}, {"relaxed_in": "r2SCAN", "place": "the fifth atomic layer of Si", "sort": "in place of Si", "height_over_the_boundary_A": -8.5, "neighbours": "4 Si at 2.06 to 2.08 Å", "replaces_atom": 95, "counts_as_the_interface": false, "energy_eV": {"r2SCAN": 0.68}, "raises_the_upper_ends_levels_against_the_lowers_by_eV": {"r2SCAN": -0.43}}, {"relaxed_in": "r2SCAN", "place": "the third atomic layer of Si", "sort": "in place of Si", "height_over_the_boundary_A": -4.7, "neighbours": "4 Si at 2.04 to 2.09 Å", "replaces_atom": 120, "counts_as_the_interface": true, "energy_eV": {"r2SCAN": 0.37, "HSE06": 0.42}, "electron_barrier_shift_eV": {"r2SCAN": 0.4, "HSE06": 0.55}}, {"relaxed_in": "r2SCAN", "place": "the second atomic layer of Si", "sort": "in place of Si", "height_over_the_boundary_A": -2.9, "neighbours": "4 Si at 1.99 to 2.05 Å", "replaces_atom": 136, "counts_as_the_interface": true, "energy_eV": {"r2SCAN": 0.0, "HSE06": 0.0}, "electron_barrier_shift_eV": {"r2SCAN": 0.28, "HSE06": 0.35}}, {"relaxed_in": "r2SCAN", "place": "the second atomic layer of Si", "sort": "in place of Si", "height_over_the_boundary_A": -2.9, "neighbours": "4 Si at 2.04 to 2.05 Å", "replaces_atom": 115, "counts_as_the_interface": true, "energy_eV": {"r2SCAN": 0.19}, "electron_barrier_shift_eV": {"r2SCAN": 0.29}}, {"relaxed_in": "r2SCAN", "place": "the first atomic layer of Si", "sort": "in place of Si", "height_over_the_boundary_A": -0.9, "neighbours": "4 Si at 2.00 to 2.09 Å and 1 Ti at 2.94 Å", "replaces_atom": 123, "counts_as_the_interface": true, "energy_eV": {"r2SCAN": 0.15, "HSE06": 0.15}, "electron_barrier_shift_eV": {"r2SCAN": 0.11, "HSE06": 0.14}}, {"relaxed_in": "r2SCAN", "place": "the fourth atomic layer of C49-TiSi₂", "sort": "in place of Si", "height_over_the_boundary_A": 2.7, "neighbours": "2 Si at 2.04 Å and 6 Ti at 2.47 to 2.64 Å", "replaces_atom": 143, "counts_as_the_interface": true, "energy_eV": {"r2SCAN": 0.23}, "electron_barrier_shift_eV": {"r2SCAN": 0.02}}, {"relaxed_in": "r2SCAN", "place": "the interior of C49-TiSi₂", "sort": "in place of Si", "height_over_the_boundary_A": 8.8, "neighbours": "2 Si at 2.05 to 2.06 Å and 6 Ti at 2.58 to 2.64 Å", "replaces_atom": 179, "counts_as_the_interface": false, "energy_eV": {"r2SCAN": 0.4}}, {"relaxed_in": "r2SCAN", "place": "the interior of C49-TiSi₂", "sort": "in place of Si", "height_over_the_boundary_A": 8.9, "neighbours": "2 Si at 2.05 to 2.06 Å and 6 Ti at 2.57 to 2.62 Å", "replaces_atom": 215, "counts_as_the_interface": false, "energy_eV": {"r2SCAN": 0.38, "HSE06": 0.44}}], "change_in_an_electrons_potential_energy": {"about": "In r²SCAN, with the dopant on that lowest site: the median over the other atoms in slices of 4 Å, against the deep atoms of Si.", "height_over_the_boundary_A": [-30, -27, -22, -17, -13, -9, -6, -2, 2, 6, 10, 14, 16], "eV": [0.0, 0.0, 0.0, 0.0, 0.0, 0.01, 0.03, -0.13, -0.26, -0.27, -0.28, -0.28, -0.28]}, "structures": {"about": "Cartesian positions in Å, both relaxed in r²SCAN. The doped one has the lowest site at the interface, and began from PET-MAD's relaxed structure. Atoms count from 1.", "cell": [[7.6993, 5.4442, 0.0], [-7.6993, 5.4442, 0.0], [0.0, 0.0, 60.3723]], "boundary_z": 37.36, "held_atoms": [1, 2, 3, 4, 13, 14, 15, 16, 25, 26, 27, 28, 37, 38, 39, 40, 49, 50, 51, 52, 53, 54, 55, 56, 190, 191, 193, 194, 208, 209, 211, 212, 226, 227, 229, 230], "clean": ["Si -1.937 8.172 7.717", "Si -3.861 4.068 7.717", "Si 7.688 5.440 9.626", "Si -1.936 6.799 9.626", "Si 1.914 2.717 11.548", "Si -0.011 9.523 11.548", "Si 3.839 5.439 13.472", "Si 1.914 1.356 13.472", "Si -1.936 2.718 15.397", "Si 3.839 4.078 15.397", "Si -0.010 5.439 17.322", "Si 5.764 6.801 17.322", "Si 1.913 2.728 7.717", "Si -0.012 9.512 7.717", "Si 3.838 5.440 9.626", "Si 1.913 1.355 9.626", "Si -1.936 2.718 11.548", "Si 3.838 4.078 11.548", "Si -0.011 5.439 13.473", "Si 5.763 6.801 13.472", "Si 1.914 8.162 15.396", "Si -0.011 4.079 15.397", "Si -3.860 5.440 17.321", "Si 1.914 6.800 17.321", "Si 1.913 8.172 7.717", "Si -0.012 4.067 7.717", "Si -3.861 5.440 9.626", "Si 1.913 6.799 9.626", "Si -1.936 8.162 11.548", "Si -3.861 4.078 11.548", "Si 7.688 5.439 13.471", "Si -1.936 6.801 13.472", "Si 1.914 2.718 15.397", "Si -0.011 9.523 15.396", "Si 3.839 5.439 17.322", "Si 1.914 1.357 17.322", "Si -1.937 2.728 7.717", "Si 3.838 4.068 7.717", "Si -0.011 5.440 9.626", "Si 5.763 6.800 9.626", "Si 1.914 8.162 11.548", "Si -0.011 4.078 11.548", "Si -3.861 5.439 13.472", "Si 1.914 6.801 13.472", "Si -1.935 8.162 15.397", "Si -3.860 4.079 15.397", "Si 7.689 5.440 17.320", "Si -1.935 6.801 17.322", "H -1.936 7.305 6.500", "H -3.862 4.935 6.500", "H 1.913 1.861 6.501", "H -0.012 10.379 6.500", "H 1.913 7.305 6.500", "H -0.012 4.935 6.501", "H -1.936 1.861 6.501", "H 3.838 4.935 6.501", "Si 1.914 8.162 19.245", "Si -0.010 4.079 19.248", "Si -3.860 5.440 21.171", "Si 1.915 6.800 21.169", "Si -1.934 8.161 23.096", "Si -3.860 4.079 23.096", "Si 7.689 5.441 25.011", "Si -1.935 6.800 25.022", "Si 1.916 2.719 26.953", "Si -0.009 9.522 26.929", "Si 3.842 5.436 28.877", "Si 1.915 1.363 28.883", "Si -1.944 2.722 30.797", "Si 3.851 4.063 30.800", "Si -1.935 8.162 19.246", "Si -3.860 4.079 19.246", "Si 7.689 5.440 21.167", "Si -1.935 6.800 21.171", "Si 1.915 2.718 23.099", "Si -0.010 9.523 23.089", "Si 3.841 5.439 25.023", "Si 1.915 1.358 25.025", "Si -1.938 2.720 26.947", "Si 3.841 4.078 26.949", "Si -0.011 5.435 28.881", "Si 5.762 6.803 28.871", "Si 1.909 8.163 30.771", "Si -0.017 4.080 30.818", "Si -1.935 2.718 19.246", "Si 3.840 4.079 19.247", "Si -0.010 5.439 21.173", "Si 5.764 6.801 21.171", "Si 1.915 8.162 23.092", "Si -0.010 4.079 23.099", "Si -3.861 5.440 25.021", "Si 1.915 6.799 25.016", "Si -1.934 8.160 26.947", "Si -3.862 4.082 26.947", "Si 7.690 5.448 28.841", "Si -1.933 6.797 28.873", "Si 1.913 2.721 30.821", "Si -0.007 9.532 30.751", "Si 1.915 2.718 19.247", "Si -0.010 9.523 19.244", "Si 3.840 5.439 21.172", "Si 1.915 1.357 21.173", "Si -1.935 2.718 23.096", "Si 3.840 4.078 23.097", "Si -0.010 5.439 25.026", "Si 5.764 6.802 25.021", "Si 1.916 8.160 26.937", "Si -0.010 4.077 26.953", "Si -3.863 5.441 28.875", "Si 1.915 6.795 28.858", "Si -1.920 8.156 30.798", "Si -3.868 4.080 30.800", "Si -0.016 5.416 32.767", "Si -1.931 1.365 32.726", "Si 1.970 8.216 34.485", "Si 0.027 4.072 34.738", "Si -3.828 5.177 36.768", "Si 1.849 7.325 36.621", "Si -3.853 5.446 32.722", "Si 1.914 6.763 32.666", "Si -2.017 8.195 34.639", "Si -3.829 4.114 34.658", "Si 0.054 10.661 36.359", "Si -2.172 6.932 36.632", "Si -0.839 9.582 38.281", "Si 3.836 5.439 32.712", "Si 1.926 1.373 32.760", "Si -1.928 2.738 34.653", "Si 3.776 4.157 34.702", "Si 0.058 5.795 36.368", "Si -1.783 1.261 36.507", "Si -0.927 5.861 38.452", "Si -0.009 0.020 32.652", "Si -1.951 6.802 32.733", "Si 1.923 2.638 34.775", "Si -0.028 9.418 34.446", "Si 3.695 5.748 36.577", "Si -5.761 6.617 36.711", "Si -0.884 2.389 38.343", "Si 3.460 3.811 37.837", "Ti -5.907 4.203 38.712", "Ti -2.708 4.162 39.197", "Si 3.177 4.163 40.140", "Si -0.045 4.115 39.810", "Ti -4.298 4.145 41.910", "Ti -1.010 4.147 42.243", "Si 5.409 4.145 40.952", "Si 4.766 4.153 43.231", "Si 1.624 4.154 42.867", "Si 0.838 9.595 41.258", "Si -0.685 9.585 44.054", "Si -5.241 4.147 44.416", "Ti 1.734 5.842 38.792", "Ti 5.031 5.885 39.145", "Si -4.489 6.006 39.908", "Si -0.051 0.528 39.714", "Ti 3.397 5.990 41.942", "Ti 6.713 5.953 42.242", "Si -2.392 5.982 40.961", "Si -2.950 5.960 43.251", "Si -6.068 5.946 42.853", "Si 0.809 5.967 41.312", "Si -0.700 5.972 44.057", "Si 2.452 5.966 44.427", "Ti 1.697 2.385 38.980", "Ti -2.565 7.814 39.154", "Si 3.210 7.746 39.802", "Si 0.053 7.771 39.653", "Ti -4.312 7.763 41.951", "Ti -0.957 7.783 42.200", "Si -2.394 2.307 40.921", "Si -2.949 2.338 43.232", "Si 1.637 7.789 42.833", "Si 0.769 2.312 41.362", "Si -0.705 2.331 44.064", "Si 2.441 2.332 44.429", "Ti -2.641 4.148 45.071", "Ti 0.670 4.152 45.345", "Si -1.275 9.592 46.350", "Si 3.281 4.152 45.997", "Ti -0.986 4.150 48.174", "Ti 2.315 4.150 48.453", "Si 0.960 9.592 47.187", "Si 0.353 9.594 49.489", "Si 4.948 4.151 49.139", "Si -3.594 4.150 47.578", "Ti 0.708 4.150 51.285", "Ti 3.945 4.150 51.566", "Si -5.113 4.150 50.340", "Si -5.576 4.150 52.676", "Si -1.013 9.594 52.303", "Si -1.942 4.149 50.745", "Si -3.331 4.150 53.500", "Si -0.195 4.150 53.872", "Ti 5.056 5.967 45.069", "Ti 0.673 0.514 45.343", "Si -1.281 5.969 46.355", "Si -4.418 5.962 45.999", "Ti 6.713 5.965 48.174", "Ti -5.383 5.964 48.455", "Si 0.956 5.967 47.187", "Si 0.351 5.966 49.490", "Si -2.754 5.965 49.140", "Si 4.107 5.963 47.577", "Ti 0.708 0.521 51.285", "Ti -3.752 5.963 51.568", "Si 2.586 5.966 50.338", "Si 2.124 5.965 52.676", "Si -1.013 5.965 52.303", "Si 5.756 5.965 50.746", "Si 4.368 5.965 53.500", "Si -0.195 0.521 53.872", "Ti -2.647 7.779 45.061", "Ti 0.677 7.780 45.339", "Si -1.287 2.333 46.361", "Si 3.283 7.781 45.998", "Ti -0.986 7.781 48.173", "Ti 2.317 7.780 48.454", "Si 0.953 2.332 47.187", "Si 0.351 2.336 49.490", "Si -2.751 2.336 49.141", "Si -3.595 7.779 47.579", "Ti 0.707 7.780 51.285", "Ti 3.947 7.779 51.566", "Si 2.587 2.335 50.339", "Si 2.124 2.336 52.676", "Si -1.013 2.336 52.303", "Si -1.943 7.779 50.749", "Si -3.331 7.780 53.500", "Si -0.195 7.780 53.872"], "doped": ["Si -1.937 8.172 7.845", "Si -3.861 4.068 7.845", "Si 7.688 5.440 9.753", "Si -1.936 6.799 9.754", "Si 1.916 2.715 11.677", "Si -0.009 9.521 11.676", "Si 3.843 5.435 13.602", "Si 1.918 1.352 13.601", "Si -1.930 2.711 15.527", "Si 3.845 4.073 15.526", "Si -0.003 5.431 17.452", "Si 5.772 6.793 17.451", "Si 1.913 2.728 7.845", "Si -0.012 9.512 7.845", "Si 3.838 5.440 9.754", "Si 1.913 1.355 9.754", "Si -1.934 2.715 11.677", "Si 3.841 4.076 11.676", "Si -0.007 5.435 13.602", "Si 5.768 6.797 13.601", "Si 1.920 8.156 15.526", "Si -0.005 4.072 15.526", "Si -3.852 5.432 17.452", "Si 1.922 6.793 17.450", "Si 1.913 8.172 7.845", "Si -0.012 4.067 7.845", "Si -3.861 5.440 9.754", "Si 1.913 6.799 9.754", "Si -1.934 8.159 11.677", "Si -3.859 4.076 11.676", "Si 7.692 5.435 13.601", "Si -1.932 6.797 13.601", "Si 1.920 2.711 15.527", "Si -0.005 9.517 15.526", "Si 3.847 5.431 17.452", "Si 1.922 1.349 17.452", "Si -1.937 2.728 7.845", "Si 3.838 4.068 7.845", "Si -0.011 5.440 9.754", "Si 5.763 6.800 9.754", "Si 1.916 8.159 11.677", "Si -0.009 4.077 11.676", "Si -3.856 5.435 13.601", "Si 1.918 6.797 13.601", "Si -1.930 8.156 15.527", "Si -3.854 4.073 15.526", "Si 7.697 5.432 17.452", "Si -1.927 6.793 17.451", "H -1.936 7.305 6.628", "H -3.862 4.935 6.628", "H 1.913 1.861 6.629", "H -0.012 10.379 6.628", "H 1.913 7.305 6.628", "H -0.012 4.935 6.629", "H -1.936 1.861 6.629", "H 3.838 4.935 6.629", "Si 1.924 8.152 19.376", "Si -0.001 4.069 19.377", "Si -3.848 5.428 21.302", "Si 1.926 6.789 21.299", "Si -1.920 8.148 23.227", "Si -3.846 4.065 23.227", "Si 7.705 5.424 25.154", "Si -1.918 6.785 25.151", "Si 1.934 2.700 27.086", "Si 0.009 9.507 27.080", "Si 3.856 5.412 29.014", "Si 1.938 1.339 29.015", "Si -1.910 2.682 30.929", "Si 3.854 4.046 30.949", "Si -1.925 8.152 19.377", "Si -3.850 4.069 19.376", "Si 7.701 5.428 21.303", "Si -1.923 6.789 21.301", "Si 1.928 2.704 23.231", "Si 0.004 9.510 23.227", "Si 3.855 5.425 25.156", "Si 1.930 1.342 25.157", "Si -1.921 2.700 27.077", "Si 3.858 4.060 27.082", "Si 0.008 5.424 29.003", "Si 5.780 6.778 28.999", "Si 1.932 8.155 30.895", "Si 0.005 4.054 30.926", "Si -1.926 2.708 19.377", "Si 3.849 4.069 19.377", "Si 0.001 5.428 21.303", "Si 5.776 6.789 21.302", "Si 1.928 8.148 23.224", "Si 0.003 4.065 23.228", "Si -3.844 5.426 25.152", "Si 1.930 6.784 25.146", "Si -1.915 8.145 27.076", "Si -3.843 4.063 27.076", "Si 7.711 5.429 29.003", "Si -1.917 6.785 29.000", "Si 1.922 2.684 30.957", "Si 0.017 9.524 30.928", "Si 1.924 2.708 19.379", "Si 0.000 9.513 19.377", "Si 3.851 5.427 21.304", "Si 1.926 1.345 21.304", "Si -1.922 2.704 23.227", "Si 3.854 4.065 23.230", "Si 0.006 5.422 25.154", "Si 5.780 6.785 25.152", "Si 1.933 8.145 27.068", "Si 0.007 4.059 27.081", "Si -3.837 5.417 29.006", "Si 1.938 6.780 28.988", "Si -1.897 8.152 30.919", "Si -3.829 4.061 30.938", "Si 0.012 5.416 32.851", "Si -1.865 1.291 32.844", "Si 1.749 8.383 34.546", "Si 0.052 4.045 34.802", "Si -3.775 5.198 36.797", "Si 1.873 7.355 36.644", "Si -3.810 5.465 32.841", "Si 1.915 6.799 32.819", "Si -1.740 8.346 34.681", "Si -3.875 4.076 34.725", "Si 0.064 10.520 36.204", "Si -2.116 6.989 36.623", "Si -0.826 9.592 38.239", "Si 3.840 5.458 32.850", "Si 1.908 1.300 32.882", "Si -1.936 2.725 34.715", "Si 3.879 4.110 34.804", "Si 0.118 5.785 36.405", "Si -1.722 1.197 36.518", "Si -0.934 5.890 38.443", "Si 0.013 -0.153 32.956", "Si -1.901 6.825 32.865", "Si 1.974 2.617 34.855", "B -0.002 9.431 34.540", "Si 3.720 5.808 36.598", "Si -5.802 6.521 36.738", "Si -0.869 2.387 38.331", "Si 3.461 3.850 37.826", "Ti -5.896 4.227 38.693", "Ti -2.704 4.163 39.190", "Si 3.182 4.175 40.139", "Si -0.043 4.125 39.790", "Ti -4.297 4.153 41.907", "Ti -1.012 4.155 42.230", "Si 5.410 4.160 40.953", "Si 4.768 4.162 43.230", "Si 1.622 4.162 42.860", "Si 0.840 9.609 41.250", "Si -0.683 9.594 44.051", "Si -5.239 4.155 44.411", "Ti 1.741 5.862 38.801", "Ti 5.049 5.892 39.131", "Si -4.490 6.020 39.917", "Si -0.042 0.534 39.702", "Ti 3.399 5.996 41.939", "Ti 6.718 5.960 42.237", "Si -2.392 5.995 40.953", "Si -2.951 5.970 43.247", "Si -6.067 5.957 42.849", "Si 0.808 5.977 41.304", "Si -0.700 5.979 44.052", "Si 2.453 5.974 44.423", "Ti 1.705 2.394 38.963", "Ti -2.570 7.845 39.148", "Si 3.215 7.759 39.806", "Si 0.048 7.791 39.648", "Ti -4.309 7.775 41.949", "Ti -0.957 7.795 42.196", "Si -2.389 2.311 40.917", "Si -2.946 2.345 43.227", "Si 1.638 7.797 42.829", "Si 0.773 2.326 41.348", "Si -0.702 2.338 44.059", "Si 2.442 2.341 44.426", "Ti -2.640 4.154 45.066", "Ti 0.670 4.159 45.339", "Si -1.273 9.598 46.347", "Si 3.282 4.158 45.995", "Ti -0.984 4.155 48.171", "Ti 2.316 4.154 48.451", "Si 0.961 9.597 47.184", "Si 0.353 9.597 49.486", "Si 4.948 4.154 49.137", "Si -3.593 4.155 47.574", "Ti 0.708 4.152 51.284", "Ti 3.944 4.152 51.564", "Si -5.113 4.152 50.338", "Si -5.576 4.150 52.676", "Si -1.013 9.594 52.304", "Si -1.941 4.152 50.744", "Si -3.331 4.150 53.500", "Si -0.195 4.150 53.872", "Ti 5.059 5.975 45.067", "Ti 0.676 0.521 45.341", "Si -1.279 5.974 46.352", "Si -4.416 5.968 45.996", "Ti 6.715 5.969 48.172", "Ti -5.382 5.969 48.453", "Si 0.957 5.972 47.184", "Si 0.351 5.969 49.487", "Si -2.752 5.969 49.138", "Si 4.107 5.969 47.575", "Ti 0.708 0.523 51.284", "Ti -3.752 5.965 51.565", "Si 2.585 5.968 50.337", "Si 2.124 5.965 52.676", "Si -1.013 5.965 52.304", "Si 5.757 5.968 50.745", "Si 4.368 5.965 53.500", "Si -0.195 0.521 53.872", "Ti -2.645 7.786 45.060", "Ti 0.678 7.786 45.336", "Si -1.284 2.340 46.357", "Si 3.285 7.788 45.994", "Ti -0.985 7.785 48.170", "Ti 2.318 7.784 48.452", "Si 0.955 2.338 47.184", "Si 0.352 2.339 49.488", "Si -2.750 2.339 49.139", "Si -3.593 7.784 47.575", "Ti 0.706 7.781 51.284", "Ti 3.947 7.781 51.563", "Si 2.587 2.337 50.338", "Si 2.124 2.336 52.676", "Si -1.013 2.336 52.304", "Si -1.943 7.781 50.747", "Si -3.331 7.780 53.500", "Si -0.195 7.780 53.872"]}, "notes_on_the_results": {"warnings": ["On some of the other sites r²SCAN's Fermi level reaches a band edge, which limits their shifts.", "In r²SCAN a site about halfway to the interior of Si differs from the like site there by −0.20 eV, so that reference depends on its depth or its neighbours."]}, "run_times": ["r²SCAN relaxation in our DFT code, 29 runs (230 to 231 atoms): 344 to 1,130 s each on 16 vCPUs (AMD EPYC, Intel Xeon).", "search of the dopant's sites with the learned potential PET-MAD (230 atoms): 1,227 s on 16 vCPUs (AMD EPYC).", "r²SCAN single point in our DFT code, 23 runs (2 to 230 atoms): 3 to 922 s each on 16 vCPUs (AMD EPYC).", "r²SCAN single point in our DFT code, 9 runs (230 to 460 atoms): 237 to 506 s each on 32 vCPUs (AMD EPYC).", "HSE06 single point in our DFT code, 6 runs (230 atoms): 348 to 771 s each on 60 vCPUs (AMD EPYC, Intel Xeon).", "HSE06 single point in our DFT code, 6 runs (230 atoms): 203 to 268 s each on 32 vCPUs (AMD EPYC).", "r²SCAN relaxation in our DFT code, 4 runs (460 atoms): 518 to 806 s each on 32 vCPUs (AMD EPYC).", "r²SCAN band edges of a bulk crystal in our DFT code, 2 runs (2 atoms): 5 s each on 16 vCPUs (AMD EPYC).", "HSE06 band edges of a bulk crystal in our DFT code (2 atoms): 7 s on 16 vCPUs (AMD EPYC)."]}